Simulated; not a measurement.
{"formula": "SnS0.75Te0.25", "space_group": "Pnma", "property": "random alloy", "of": {"alloy": "SnS1-xTex", "x": 0.25}, "method": {"name": "r²SCAN+rVV10 on a special quasirandom cell of 80 atoms, at 0 K and without the entropy of mixing; the gap is HSE06's without spin–orbit coupling, self-consistent on one k-point, plus what a dense mesh adds in the end members, and with degenerate band edges averaged", "program": "The DFT code, and icet 4.0 for the arrangement", "known_error": "In our tests on 150 semiconductors to which it gave 1 to 4 eV, HSE06 missed the measured gap by 0.3 eV on average, and was up to about 1 eV too narrow in ionic ones; in 15 alloys, mostly of tetrahedral semiconductors, its bowing was 0.2 eV off on average."}, "notes": ["A point with no name holds a band edge of an end member, and in the alloy may lie on a valley's slope.", "The distances are means over each shared site's 3 nearest atoms.", "Our list of phases has no other structure of this formula, so none was compared.", "Coordinates of k are in the reciprocal axes of the conventional cell."], "structure": {"cell": {"a": 11.498, "b": 4.063, "c": 4.586}, "sites": [["Sn", "4c", 0.1197, 0.25, 0.1203], [{"S": 0.75, "Te": 0.25}, "4c", 0.3512, 0.25, 0.0082]], "relaxed_in": "r²SCAN+rVV10", "starting_structure": "one between the relaxed SnS and SnTe, both begun in the structure of SnS, which is a measured one from the Crystallography Open Database"}, "values": {"band_gap_eV": 1.2, "band_gap_with_spin_orbit_eV": 1.17, "gap_type": "indirect", "valence_top_at": "near k = (0, 0, 0.46)", "conduction_bottom_at": "near k = (0, 0.32, 0)", "least_direct_gap_eV": 1.38, "gaps_to_the_conduction_edge_at_other_points_eV": {"Γ": 1.32, "near k = (0, 0.49, 0.12)": 1.42, "near k = (0, 0.3, 0.24)": 1.46, "near k = (0, 0.36, 0.13)": 1.67}, "bowing_at_this_x_eV": -0.14, "end_members_gaps_in_this_structure_eV": {"SnS": 1.18, "SnTe": 0.47}, "mixing_energy_meV_per_atom": 24.0, "interaction_parameter_eV_per_shared_site": 0.256, "formation_energy_eV_per_atom": -0.435, "density_g_per_cm3": 5.41, "volume_Å3_per_atom": 26.78, "volume_above_vegards_law_percent": 1.6, "mean_nearest_neighbour_distances_Å": {"Sn–S": 2.65, "Sn–Te": 2.94}}, "ground_state": {"method": "r²SCAN+rVV10", "program": "dft", "energy_above_hull_meV_per_atom": 27}, "notes_on_the_results": {"notes": ["The gap with spin–orbit coupling is HSE06's, less the 0.03 eV that the coupling takes from r²SCAN+rVV10's gap in this cell.", "The bowing is of the gap from near k = (0, 0, 0.46) to near k = (0, 0.32, 0), which is 1.18 eV in SnS and 1.15 in SnTe.", "The structure is the supercell's average, in SnS's symmetry, and the atoms lie up to 0.31 Å from its sites. A learned potential took the relaxation's first steps, and DFT finished it.", "The formation energy is relative to grey Sn, orthorhombic S₈ and trigonal Te."]}, "run_times": {"this_property": ["r²SCAN+rVV10 single point, 7 runs (8 atoms): from 5 s (32 k-points) to 12 s (80 k-points) on 4 vCPUs, summing to 60 s.", "r²SCAN+rVV10 relaxation, 2 runs (8 atoms, 9 steps): 12 s (50 k-points) and 20 s (210 k-points) on 4 vCPUs.", "r²SCAN+rVV10 relaxation, 3 runs: from 13 s (8 atoms, 168 k-points, 8 steps) to 2.7 min (80 atoms, 2×2×2 k-mesh, 7 steps) on 16 vCPUs (AMD EPYC), summing to 3.2 min.", "r²SCAN+rVV10 single point with band energies, 9 runs (8 atoms): from 5 s (50 k-points, bands at 25 k-points) to 15 s (100 k-points, bands at 26 k-points) on 4 vCPUs, summing to 72 s.", "r²SCAN+rVV10 single point with band energies, 2 runs: 12 s (8 atoms, 100 k-points, bands at 121 k-points) and 3.0 min (80 atoms, 1 k-point, bands at 12 k-points) on 16 vCPUs.", "r²SCAN+rVV10+SOC single point with band energies, 3 runs (8 atoms): from 10 s (10 k-points, bands at 9 k-points) to 31 s (32 k-points, bands at 15 k-points) on 4 vCPUs, summing to 60 s.", "r²SCAN+rVV10+SOC single point with band energies (80 atoms, 1 k-point, bands at 2 k-points): 1.9 min on 16 vCPUs (AMD EPYC).", "The learned potential PET-MAD, first guess at the structure, which DFT may not use (8 atoms): 11 s on 4 vCPUs (AMD EPYC).", "The learned potential PET-MAD, relaxations of the shaken end members, with the choice of their supercell (80 atoms): 49 s on 4 vCPUs (AMD EPYC).", "HSE06 single point with band energies, 4 runs (8 atoms, bands at 9 k-points): from 16 s to 2.0 min (both of those: 72 k-points) on 16 vCPUs (Intel Xeon), summing to 5.3 min.", "icet and the learned potential PET-MAD, search for a special quasirandom structure, and its relaxation to start DFT from (80 atoms): 76 s on 4 vCPUs (AMD EPYC).", "HSE06 single point with unfolded bands, 2 runs (80 atoms, 1 k-point): 28 min (bands at 2 k-points) and 73 min (bands at 7 k-points) on 16 vCPUs.", "Together these used 31 vCPU-hours.", "Of these, the runs added for a random alloy's supercell (methods run: r²SCAN+rVV10, a learned potential, HSE06, r²SCAN+rVV10+SOC) used 31 vCPU-hours.", "A calculation may also rest on runs that weren't added for it.", "Its runs, timed or not, include those on its pure end members."]}}